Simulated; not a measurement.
{"formula": "Ru3Ir5", "space_group": "Cmmm", "property": "Bader charges", "method": {"name": "r²SCAN, with Bader's analysis of the density", "program": "our DFT code", "known_error": "In our tests on over 100 crystals, our DFT code's and VASP's mean charges of an element differed by 0.01 e in the median, and by about 0.3 e at most, in perchlorates, where our DFT code's match a calculation with all the electrons."}, "notes": ["Sites are numbered by element in the order of the structure's list, and are given only where an element's atoms differ by 0.05 e or more.", "A Bader charge is not an oxidation state: in a salt it's usually smaller, and in an alloy it also counts how the atoms share the space.", "Our own script averages the atoms' charges, and gives any maximum of the density on a bond between two like atoms of a non-metal or metalloid to those atoms.", "Electrons between the atoms, as in an electride, count as an atom's unless the density has a maximum there.", "The values leave out spin–orbit coupling."], "values": {"mean_charges_e": {"Ru": 0.29, "Ir": -0.18}, "charges_of_unlike_sites_e": {"Ru1": 0.26, "Ru2": 0.31, "Ir1": -0.12, "Ir2": -0.19, "Ir3": -0.19}, "mean_basin_volumes_Å3": {"Ru": 12.7, "Ir": 14.7}}, "structure": {"cell": {"a": 7.636, "b": 7.65, "c": 3.816}, "sites": [["Ru", "2a", 0, 0, 0], ["Ru", "4h", 0.2483, 0, 0.5], ["Ir", "2b", 0.5, 0, 0], ["Ir", "4e", 0.25, 0.25, 0], ["Ir", "4j", 0, 0.2486, 0.5]], "relaxed_in": "r²SCAN", "starting_structure": "a calculated one from the Alexandria database"}, "ground_state": {"method": "r²SCAN", "program": "our DFT code", "energy_above_hull_meV_per_atom": 11, "magnetic_order": "none"}, "run_times": {"this_property": ["Our DFT code, r²SCAN single point with Bader charges (8 atoms, 800 k-points): 40 s on 4 vCPUs (Intel Xeon)."]}}